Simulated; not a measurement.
{"material": "amorphous Si₉₂O₈ at 2.261 g/cm³", "family": "covalent amorphous films", "design": {"base": "Si", "second": "O", "second_percent": 8, "third": null, "third_percent": 0, "fourth": null, "fourth_percent": 0, "packing": 96}, "nominal_atomic_percent": {"O": 8.0, "Si": 92.0}, "method": "One cell of this glass, which learned potentials quenched from the melt and DFT then relaxed. One cell's values scatter about the glass's. Springs hindered gas molecules from forming while it was hot, and where there is Si they also hinder any O from bonding to C or H. The density is an input. So fast a quench leaves far more dangling bonds than a real film has, and the composition may really crystallise or unmix. VASP then calculated the cells in r²SCAN+rVV10 at one k-point, without spin. A learned potential proposes how the ions follow a strain or a field, and directions in which it slides are pinned. That can leave one cell's modulus a fifth too high. The moduli are Voigt's averages, an upper bound. Neighbours are counted within 0.4 Å of the sum of their covalent radii but not across four-membered rings, and their means are over the atoms other than hydrogen. The mean bond length averages each kind of bond's median, and leaves out bonds to hydrogen. The formation energy is from the elements' crystals and molecules, with no correction. The electrons' responses are plain r²SCAN's. The spectrum is of independent electrons on a finer mesh, with the empty bands raised by HSE06's shift. The index is at 633 nm, from ε∞ in a finite field, with that spectrum's dispersion.", "check_against_measurements": {"summary": "Against measurements on deposited films, at their measured densities, this method's mean error, and its root-mean-square error in a change, were: Young's modulus 15% high and 31% (9 cases, and 4 with no value); index 31% high and 76% (10 cases, and 7 with no value); dielectric constant κ 4% low and 23% (13 cases, and 1 with no value). Over amorphous materials of all sorts, they were 1% high and 2% for 50 bond lengths, and 1% high and 13% for 53 coordination numbers. The index did no better than predicting no change. No formation energy or thermal conductivity was compared.", "properties": {"Young's modulus": {"bar": "missed, with an error in a change of 31%, against a bar of 22% and 143% for predicting no change", "least_change_taken_as_resolved": "37%"}, "dielectric constant κ": {"bar": "missed, with an error in a change of 23%, against a bar of 15% and 40% for predicting no change", "least_change_taken_as_resolved": "27%"}, "mean bond length": {"bar": "missed, with an error in a change of 2.7% among films, against a bar of 2% and 22% for predicting no change", "least_change_taken_as_resolved": "4%"}, "mean coordination number": {"bar": "missed, with an error in a change of 13% (15% among films), against a bar of 10% and 69% for predicting no change", "least_change_taken_as_resolved": "17%"}}, "failed": {"refractive index": "an error in a change of 76%, against a bar of 3.5% and 18% for predicting no change"}}, "atoms_in_the_cell": {"O": 8, "Si": 92}, "density_g_per_cm3": 2.261, "youngs_modulus_gpa": 115.147, "mean_coordination": 3.82, "mean_bond_length_angstrom": 2.318, "formation_energy_ev_per_atom": -0.077, "pressure_gpa": -2.308, "static_dielectric_constant": 13.995, "refractive_index": 4.13, "bulk_modulus_gpa": 67.685, "shear_modulus_gpa": 47.329, "electronic_dielectric_constant": 13.003, "hse06_gap_between_levels_at_gamma_ev": 0.92, "failures": [], "structure_from_the_learned_potential": {"cubic_cell_side_angstrom": 12.582, "positions_angstrom": {"O": [[1.185, 5.256, 9.005], [8.301, 6.943, 11.721], [11.857, 3.351, 8.751], [11.333, 5.888, 8.203], [12.283, 7.612, 10.272], [11.922, 4.895, 10.78], [8.944, 4.373, 12.075], [10.122, 6.366, 0.895]], "Si": [[3.084, 9.775, 2.163], [11.273, 10.335, 11.045], [2.769, 9.167, 9.847], [0.524, 4.462, 11.888], [11.372, 7.476, 7.592], [5.679, 12.233, 7.598], [3.589, 4.166, 1.695], [6.649, 9.03, 2.356], [11.709, 2.814, 5.632], [4.33, 7.13, 12.121], [2.097, 5.998, 1.976], [6.928, 5.354, 1.685], [10.703, 7.765, 1.602], [3.215, 1.079, 3.995], [10.191, 7.686, 5.479], [4.551, 6.795, 4.635], [8.683, 1.806, 7.524], [12.228, 3.579, 1.407], [8.787, 3.291, 10.795], [12.193, 4.888, 9.168], [1.222, 1.814, 2.749], [5.058, 3.41, 10.773], [0.878, 8.13, 4.596], [8.695, 7.202, 10.117], [2.424, 0.486, 6.167], [0.172, 5.151, 2.999], [6.237, 12.44, 10.008], [2.009, 6.342, 12.255], [4.4, 6.373, 8.494], [1.598, 2.473, 11.392], [9.26, 11.424, 1.398], [4.598, 3.055, 3.526], [9.466, 3.299, 5.741], [6.114, 3.742, 6.733], [7.955, 7.017, 5.559], [4.354, 0.445, 0.851], [6.76, 3.188, 2.55], [10.177, 9.838, 4.464], [6.098, 10.905, 3.664], [4.805, 9.303, 0.572], [2.847, 9.247, 7.482], [0.977, 8.119, 11.219], [2.156, 5.911, 7.832], [8.237, 5.035, 9.108], [9.072, 9.331, 2.333], [8.84, 2.724, 3.504], [2.826, 7.74, 3.368], [12.562, 10.248, 4.201], [4.578, 11.477, 11.606], [12.223, 9.168, 0.304], [6.827, 8.631, 6.941], [2.689, 2.18, 0.838], [10.852, 8.342, 9.751], [10.969, 0.208, 2.252], [5.874, 4.581, 8.92], [6.49, 1.44, 0.961], [4.852, 8.05, 10.054], [3.26, 1.986, 9.868], [11.607, 7.02, 3.685], [10.185, 1.536, 11.727], [9.539, 12.182, 7.936], [9.493, 11.772, 11.636], [8.148, 11.14, 9.763], [2.251, 2.292, 7.69], [2.463, 4.168, 6.308], [5.142, 5.027, 0.143], [11.939, 0.949, 4.251], [4.071, 11.784, 2.885], [0.328, 11.768, 10.04], [8.731, 5.805, 0.238], [8.15, 4.952, 6.711], [6.59, 6.96, 3.492], [11.911, 12.458, 7.979], [9.024, 11.518, 5.725], [6.824, 1.915, 11.184], [0.969, 3.706, 4.576], [6.81, 10.777, 6.007], [2.765, 11.575, 9.956], [12.496, 0.888, 11.597], [12.478, 2.185, 7.745], [0.319, 12.047, 5.758], [1.063, 7.832, 6.895], [3.42, 11.548, 7.628], [7.162, 8.858, 9.324], [0.428, 0.047, 1.19], [7.436, 12.41, 2.427], [4.478, 4.535, 5.282], [0.829, 10.442, 1.899], [6.636, 1.467, 6.401], [10.271, 2.287, 1.507], [4.643, 7.865, 6.727], [8.084, 0.763, 4.524]]}}, "structure_relaxed_by_dft": {"cubic_cell_side_angstrom": 12.582, "positions_angstrom": {"O": [[1.161, 5.263, 9.008], [8.256, 6.962, 11.748], [11.805, 3.372, 8.733], [11.317, 5.914, 8.216], [12.239, 7.588, 10.308], [11.923, 4.889, 10.8], [9.002, 4.427, 12.085], [10.097, 6.417, 0.926]], "Si": [[3.1, 9.737, 2.17], [11.256, 10.366, 11.042], [2.74, 9.112, 9.867], [0.545, 4.443, 11.883], [11.368, 7.506, 7.619], [5.65, 12.236, 7.584], [3.497, 4.003, 1.721], [6.663, 9.011, 2.349], [11.767, 2.813, 5.616], [4.317, 7.078, 12.15], [2.09, 5.951, 1.995], [6.903, 5.329, 1.702], [10.704, 7.82, 1.595], [3.264, 1.07, 4.047], [10.201, 7.729, 5.492], [4.575, 6.786, 4.635], [8.739, 1.463, 6.907], [12.284, 3.591, 1.44], [8.783, 3.322, 10.856], [12.167, 4.899, 9.181], [1.232, 2.084, 3.099], [5.036, 3.433, 10.81], [0.893, 8.122, 4.59], [8.677, 7.219, 10.153], [2.423, 0.498, 6.2], [0.133, 5.217, 3.016], [6.154, 12.521, 9.993], [2.011, 6.326, 12.278], [4.404, 6.376, 8.518], [1.608, 2.459, 11.342], [9.36, 11.484, 1.399], [4.634, 3.018, 3.549], [9.557, 3.394, 5.632], [6.138, 3.772, 6.756], [7.975, 7.014, 5.546], [4.325, 0.398, 0.883], [6.773, 3.166, 2.546], [10.205, 9.891, 4.462], [6.101, 10.867, 3.659], [4.817, 9.269, 0.57], [2.851, 9.222, 7.497], [0.957, 8.078, 11.238], [2.166, 5.925, 7.867], [8.219, 5.068, 9.113], [9.085, 9.387, 2.321], [8.879, 2.749, 3.443], [2.843, 7.702, 3.369], [0.027, 10.259, 4.183], [4.536, 11.481, 11.594], [12.232, 9.202, 0.298], [6.828, 8.614, 6.94], [2.454, 1.913, 0.902], [10.822, 8.344, 9.801], [11.148, 0.262, 2.156], [5.876, 4.588, 8.957], [6.463, 1.408, 0.98], [4.852, 8.025, 10.094], [3.344, 1.909, 9.893], [11.587, 7.089, 3.675], [10.196, 1.54, 11.674], [9.537, 12.106, 7.998], [9.472, 11.799, 11.619], [8.042, 11.161, 9.816], [2.242, 2.3, 7.745], [2.513, 4.188, 6.375], [5.082, 4.963, 0.196], [12.017, 0.955, 4.205], [4.066, 11.751, 2.919], [0.319, 11.727, 9.973], [8.71, 5.835, 0.273], [8.192, 4.949, 6.711], [6.608, 6.945, 3.478], [11.913, 12.459, 7.937], [8.994, 11.528, 5.742], [6.814, 1.952, 11.224], [0.982, 3.896, 4.667], [6.783, 10.76, 5.997], [2.734, 11.487, 9.967], [12.473, 0.896, 11.441], [12.473, 2.204, 7.754], [0.333, 12.04, 5.743], [1.063, 7.833, 6.891], [3.402, 11.53, 7.636], [7.131, 8.86, 9.334], [0.619, 0.085, 1.001], [7.45, 12.368, 2.437], [4.501, 4.528, 5.283], [0.869, 10.487, 1.87], [6.472, 1.478, 6.295], [10.321, 2.31, 1.453], [4.643, 7.843, 6.72], [8.036, 0.826, 4.495]]}}, "run_times": ["melt and quenches on learned NEPs in LAMMPS, and an anneal on PET-MAD-S 1.6, 6 runs (100 atoms): 2,484 to 3,308 s each on 4 vCPUs (AMD EPYC).", "r²SCAN+rVV10 relaxation in VASP, 6 runs (100 atoms): 368 to 1,954 s each on 16 vCPUs (AMD EPYC).", "r²SCAN response to a field in VASP, with no result: 195 s on 16 vCPUs (AMD EPYC).", "r²SCAN+rVV10 elastic constants in VASP, 6 runs (100 atoms): 1,213 to 2,177 s each on 16 vCPUs (AMD EPYC, Intel Xeon).", "HSE06 levels in VASP, 4 runs (100 atoms): 141 to 361 s each on 16 vCPUs (AMD EPYC, Intel Xeon).", "r²SCAN optical spectrum in VASP, 4 runs (100 atoms): 528 to 1,384 s each on 16 vCPUs (AMD EPYC, Intel Xeon).", "r²SCAN response to a field in VASP, 3 runs (100 atoms): 1,619 to 2,551 s each on 16 vCPUs (AMD EPYC).", "r²SCAN+rVV10 force constants in VASP, 3 runs (100 atoms): 795 to 1,614 s each on 16 vCPUs (AMD EPYC, Intel Xeon)."]}